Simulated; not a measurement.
{"formula": "Ba2ZrTiN4", "space_group": "P4mm", "property": "Seebeck coefficient against doping and temperature", "of": {"carriers": "electrons"}, "method": {"name": "Boltzmann equation at a constant relaxation time, on HSE06's bands with spin–orbit coupling, as our own script fitted them to its levels and r²SCAN's", "program": "The DFT code and BoltzTraP2 26.3.1", "known_error": "In our only tests with gaps over 1 eV in r²SCAN, on three oxides and TiCoSb, whose gaps reach 2.2 eV, it fell short of all 14 measured coefficients, typically by a third. Our checks add no k-points between the lines that a note describes, so a value can occasionally be off by several times what they show, above all where many bands cross near an edge, as in a supercell."}, "notes": ["Each mass is that of one parabolic band with as many electrons and the same conductivity or Seebeck coefficient.", "While one sign of carrier conducts, the coefficient depends on how the relaxation time changes with energy, and not on its length. The second set of values has scattering in proportion to the density of states, which in doped crystals missed measurements by more, nearly always falling short, and sometimes had the wrong sign.", "The highest power factor is sought among the dopings of 10¹⁷ to 10²¹ per cm³ that give the coefficient the carriers' own sign, and leave the Fermi level within 0.5 eV of the gap.", "Doping only moves the Fermi level in the static crystal's bands, which is crude at 10²¹ per cm³. Phonon drag and polarons are left out, and whether the crystal can be so doped or so heated isn't calculated.", "The remaining notes are on the crystal's structure and ground state.", "The gap in r²SCAN is typically 20 to 30% too narrow, by our tests."], "caution": "Some of these results are doubtful; see the notes after them.", "structure": {"cell": {"a": 4.066, "c": 8.283}, "sites": [["Ba", "1a", 0, 0, 0], ["Ba", "1b", 0.5, 0.5, 0.3191], ["Zr", "1a", 0, 0, 0.5948], ["Ti", "1b", 0.5, 0.5, 0.7635], ["N", "1a", 0, 0, 0.3531], ["N", "1b", 0.5, 0.5, 0.9816], ["N", "2c", 0.5, 0, 0.6924]], "relaxed_in": "r²SCAN", "starting_structure": "a calculated one from the Open Quantum Materials Database"}, "values": {"net_doping_per_cm3": [1e+18, 1e+19, 1e+20, 1e+21], "seebeck_coefficient_microvolt_per_K": {"300 K": [-464, -266, -80, null], "600 K": [-524, -326, -132, null], "900 K": [-560, -362, -166, null]}, "seebeck_coefficient_with_scattering_by_density_of_states_microvolt_per_K": {"300 K": [-459, -261, -75, null], "600 K": [-517, -318, -123, null], "900 K": [-549, -351, -153, null]}, "seebeck_coefficient_by_axis_microvolt_per_K": {"a": {"300 K": [-464, -266, -80, null], "600 K": [-524, -326, -132, null], "900 K": [-560, -362, -166, null]}, "c": {"300 K": [null, null, null, null], "600 K": [null, null, null, null], "900 K": [null, null, null, null]}}, "conductivity_over_relaxation_time_1e18_per_ohm_m_s": {"300 K": [0.079, 0.79, 7.5, null], "600 K": [0.075, 0.75, 7.2, null], "900 K": [0.072, 0.72, 6.9, null]}, "conductivity_over_relaxation_time_by_axis_1e18_per_ohm_m_s": {"a": {"300 K": [0.12, 1.2, 11, null], "600 K": [0.11, 1.1, 11, null], "900 K": [0.11, 1.1, 10, null]}, "c": {"300 K": [null, null, null, null], "600 K": [null, null, null, null], "900 K": [null, null, null, null]}}, "undoped_seebeck_coefficient_microvolt_per_K": {"900 K": -427}, "undoped_seebeck_coefficient_with_scattering_by_density_of_states_microvolt_per_K": {"900 K": -984}, "undoped_seebeck_coefficient_by_axis_microvolt_per_K": {"a": {"900 K": -430}, "c": {"900 K": null}}, "undoped_conductivity_over_relaxation_time_1e18_per_ohm_m_s": {"900 K": 0.00012}, "undoped_conductivity_over_relaxation_time_by_axis_1e18_per_ohm_m_s": {"a": {"900 K": 0.00018}, "c": {"900 K": null}}, "undoped_carriers_of_each_sign_per_cm3": {"900 K": 1200000000000000.0}, "fermi_level_above_the_conduction_band_bottom_eV": {"300 K": [-0.09, -0.02, 0.08, null], "600 K": [-0.21, -0.09, 0.07, null], "900 K": [-0.35, -0.17, 0.05, null]}, "conductivity_mass_in_electron_masses": {"300 K": [0.36, 0.36, 0.38, null], "600 K": [0.37, 0.38, 0.39, null], "900 K": [0.39, 0.39, 0.41, null]}, "seebeck_mass_in_electron_masses": {"300 K": [0.79, 0.77, 0.6, null], "600 K": [0.64, 0.63, 0.55, null], "900 K": [0.56, 0.56, 0.51, null]}, "highest_power_factor_over_relaxation_time_1e10_W_per_m_K2_s": {"300 K": 6.9, "600 K": 13, "900 K": 19}, "doping_at_that_power_factor_per_cm3": {"300 K": 3e+19, "600 K": 6e+19, "900 K": 9e+19}, "seebeck_coefficient_at_that_power_factor_microvolt_per_K": {"300 K": -168, "600 K": -169, "900 K": -173}, "gap_of_these_bands_eV": 1.86}, "ground_state": {"method": "r²SCAN", "program": "dft", "energy_above_hull_meV_per_atom": 8, "magnetic_order": "none"}, "notes_on_the_results": {"notes": ["The bands are r²SCAN's, corrected by a fit to HSE06's own levels at 42 k-points. Near the edges the fit misses a point that is left out of it by about 2 meV, on average.", "The bands have a gap of 1.86 eV, against a gap of 1.14 eV in r²SCAN with spin–orbit coupling.", "Within 0.3 eV of their bottom, the conduction bands have minima at Γ (one valley).", "The sums count the calculated bands' states within 1.2 eV of the band edges, with BoltzTraP2's limit on the Fermi function's argument (fd._FD_XMAX) set to 60. For the second set, our script finds the mean squared velocity at each energy in bins of 0.005 meV, on up to eight randomly shifted k-meshes.", "BoltzTraP2 interpolated the bands from 375 k-points that symmetry leaves distinct, and misses further points near the edges by about 1 meV. The crystal's lattice planes lie up to 8.3 Å apart, so each k-point near a band edge was put on a line of 12 across the zone, at right angles to those planes. As a check, the sums were repeated with lines of half as many, and with a Fourier series that is smoother from one line to the next, each time with other random shifts. That changes the given tables of Seebeck coefficients and conductivities by 4% or less, with a coefficient's size taken as at least 86 μV/K and at most 500. Any that it changes by over 5%, or doesn't give, is null, as is an axis's coefficient wherever its conductivity is. So is any mass or power factor that rests on one, or itself changes by over 10%, or whose best doping isn't settled. The values along an axis are null wherever it conducts under 2% as well as the best, since the fit's errors of a few meV can exceed the bands' own dispersion along it.", "The undoped values hang on the gap, and the coefficient above all on the assumption that electrons and holes have the same relaxation time. At 900 K they hold only for a perfect crystal, since a real one's defects can outnumber so few carriers. At 300 and 600 K so few carriers cross the gap that they aren't given.", "A Seebeck coefficient is also null where the Fermi level would lie over 0.5 eV beyond the gap, which wasn't calculated.", "The values without an axis are for grains of all orientations side by side. It can conduct under 5% as well along c as it does at best, so the coefficient there is of little use."]}, "run_times": {"this_property": ["r²SCAN+SOC single point with band energies, 3 runs (8 atoms, 64 k-points): from 5 s (bands at 40 k-points) to 11 s (bands at 114 k-points) on 16 vCPUs (AMD EPYC), summing to 24 s.", "r²SCAN+SOC single point with band energies, 2 runs (8 atoms, 64 k-points): 34 s (bands at 12 k-points) and 45 s (bands at 14 k-points) on 4 vCPUs (Intel Xeon).", "Gaussian-process model of a hybrid's correction to the bands, 3 runs: 1 to 2 s each on 4 vCPUs (AMD EPYC), summing to 5 s.", "HSE06+SOC single point with band energies, 2 runs (8 atoms, 75 k-points, light settings): 44 s (bands at 12 k-points) and 68 s (bands at 18 k-points) on 16 vCPUs.", "r²SCAN+SOC single point with band energies (8 atoms, 64 k-points, bands at 166 k-points): 28 s on 16 vCPUs (Intel Xeon).", "BoltzTraP2, band interpolation and Boltzmann transport, 3 runs (8 atoms, 14 bands): from 20 s (247 irreducible k-points) to 25 s (375 irreducible k-points) on 4 vCPUs (AMD EPYC), summing to 66 s.", "BoltzTraP2, band interpolation and search for valleys (8 atoms, 14 bands, 215 irreducible k-points): 3 s on 4 vCPUs (AMD EPYC).", "Together these used 54 vCPU-minutes."]}}